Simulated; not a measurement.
{"formula": "Zn2SnS4", "space_group": "I-42m", "property": "dielectric response", "method": {"name": "r²SCAN perturbation theory, at 0 K", "program": "dft", "known_error": "In our tests against measurements, in r²SCAN, electronic permittivities of main-group and closed-shell compounds were typically 4% too high (65 crystals), and static ones under 20 were 4% off (85, mostly measured at room temperature)."}, "notes": ["The indices and the reflectance, at normal incidence, hold well below the gap and above the vibrations, and the polarisability is by Clausius and Mossotti's relation. A single permittivity is a mean over directions, and the single index and the reflectance follow from the mean electronic permittivity. The principal indices are listed lowest first, and the birefringence is their spread.", "Tensors have x along a and y in the plane of a and b, and a Born tensor is that of the atom at its site's listed position, with a row for each direction of the field.", "The listed frequencies are harmonic, at Γ and transverse, with each degenerate set given once. Stability away from Γ wasn't calculated.", "The static permittivity is for a cell that keeps its shape, so it leaves out any part from a piezoelectric strain.", "The values leave out spin–orbit coupling.", "The remaining notes are on the crystal's structure and ground state.", "The gap in r²SCAN is typically 20 to 30% too narrow, by our tests."], "caution": "Some of these results are doubtful; see the notes after them.", "values": {"static_permittivity": 8.68, "electronic_permittivity": 5.66, "ionic_permittivity": 3.02, "refractive_index": 2.38, "principal_refractive_indices": [2.358, 2.358, 2.42], "birefringence": 0.062, "reflectance_below_the_gap": 0.167, "electronic_polarisability_Å3_per_formula_unit": 22.9, "static_permittivity_tensor": [[8.26, 0, 0], [0, 8.26, 0], [0, 0, 9.54]], "electronic_permittivity_tensor": [[5.56, 0, 0], [0, 5.56, 0], [0, 0, 5.86]], "born_charges_e": [{"site": "Zn", "mean": 2.01, "tensor": [[2.05, -0.47, 0], [0.47, 2.05, 0], [0, 0, 1.93]]}, {"site": "Sn", "mean": 3.15, "tensor": [[2.85, 0, 0], [0, 2.85, 0], [0, 0, 3.75]]}, {"site": "S", "mean": -1.79, "tensor": [[-1.74, 0.27, -0.42], [0.27, -1.74, -0.42], [-0.38, -0.38, -1.9]]}], "infrared_active_frequencies_cm-1": [96, 115, 152, 234, 243, 278, 342, 350], "permittivity_that_each_adds": [0.19, 0.09, 0.38, 0.55, 0.05, 1.3, 0.31, 0.17], "other_optical_frequencies_cm-1": [102, 216, 294, 324, 344], "highest_polar_longitudinal_frequency_cm-1": 375}, "structure": {"cell": {"a": 5.428, "c": 10.711}, "sites": [["Zn", "4d", 0, 0.5, 0.25], ["Sn", "2a", 0, 0, 0], ["S", "8i", 0.2385, 0.2385, 0.3752]], "relaxed_in": "r²SCAN", "starting_structure": "a calculated one, made by putting other elements into a structure from the Materials Project or the Crystallography Open Database and relaxing it with the learned potential PET-OMat"}, "ground_state": {"method": "r²SCAN", "program": "dft", "energy_above_hull_meV_per_atom": 42, "magnetic_order": "none"}, "notes_on_the_results": {"notes": ["The k-mesh may be coarse for the vibrations. It wasn't refined further, since a small error in their forces would change the static permittivity by under 4%.", "Of the 3.02 that the ions add to the mean permittivity, 1.30 comes from the vibration at 278 cm⁻¹ (kinetic energy 73% S and 23% Zn), 0.55 from that at 234 cm⁻¹ (55% Zn and 42% S) and 0.38 from that at 152 cm⁻¹ (50% Sn and 40% S). The lowest vibration that adds 0.1 or more is at 96 cm⁻¹ (43% Zn, 31% Sn and 26% S), and adds 0.19. The polar vibrations' mean frequency, weighted by what each adds and taken over inverse squares, is 201 cm⁻¹.", "The lowest optical vibration's kinetic energy is 43% Zn, 31% Sn and 26% S, and the highest one's 82% S and 18% Sn."]}, "run_times": {"this_property": ["r²SCAN DFPT Γ-point phonons, permittivity and Born charges with their ground state (7 atoms, 5×5×5 k-mesh, further k-points of its own for the field's response): 26 s on 4 vCPUs (AMD EPYC 9R45)."]}}